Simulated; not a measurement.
{"formula": "Ag2BeGeS4", "space_group": "I-4", "property": "point defect", "of": {"defect": "Ge on S's site"}, "method": {"name": "HSE06 supercell at one k-point, with the atoms held where r²SCAN left them after a search in PBEsol, and corrected for its size", "program": "VASP 6.6.1, with our DFT code for the band gap and the permittivities, our DFT code for the search for higher spins, and pydefect 0.10.1 for the correction", "known_error": "This sort of defect wasn't checked systematically, but donors' levels deeper than 0.1 eV were 0.3 eV from measured ones on average, and anion vacancies' 0.5 eV."}, "notes": ["Charges from +4 to −2 were calculated, in a supercell of 48 atoms whose images lie 10.2 Å apart. There, at one mean-value k-point, away from Γ, VASP relaxed 23 defect structures with PBEsol, and then, with r²SCAN, the best at each charge that the defect held. A relaxation stops, often at its first step in the second functional, once it is predicted to gain under 4 meV more in the first or 8 meV in the second, and that gain is counted. One that runs out of steps may have up to 50 meV left. The size correction (after Kumagai and Oba) uses a static permittivity of 8.9 to 9.1 by axis.", "Only the nearest neighbours are listed, so longer bonds may be left out.", "The remaining notes are on the crystal's structure and ground state.", "r²SCAN puts Cu's and Ag's filled d levels too high, so such a compound's gap is typically 0.6 to 1.1 eV too narrow, and can close."], "caution": "Some of these results are doubtful; see the notes after them.", "structure": {"cell": {"a": 5.67, "c": 9.837}, "sites": [["Ag", "2a", 0, 0, 0], ["Ag", "2c", 0, 0.5, 0.25], ["Be", "2b", 0, 0, 0.5], ["Ge", "2d", 0, 0.5, 0.75], ["S", "8g", 0.194, 0.2426, 0.6193]], "relaxed_in": "r²SCAN", "starting_structure": "a calculated one, made by putting other elements into a structure from the Materials Project or the Crystallography Open Database and relaxing it with the learned potential PET-OMat"}, "values": {"host_band_gap_eV": 2.66, "stable_charges": null, "transition_levels": [{"charges": "+2/+1", "above_valence_band_eV": null, "below_conduction_band_eV": null}, {"charges": "+1/0", "above_valence_band_eV": null, "below_conduction_band_eV": null}, {"charges": "0/-1", "above_valence_band_eV": 1.69, "below_conduction_band_eV": 0.97}]}, "ground_state": {"method": "r²SCAN", "program": "our DFT code", "energy_above_hull_meV_per_atom": 0, "magnetic_order": "none"}, "notes_on_the_results": {"notes": ["VASP then ran HSE06 on seven of the defect's structures and on the perfect cell, with the atoms held. Those are the states that were stable in r²SCAN or might become so, and the hybrid hasn't tested any other charge. The valence-band top is the perfect cell's highest level, moved by r²SCAN's step from its k-point to the true top, and the gap of 2.7 eV is HSE06's by our DFT code.", "The level (0/−1) lies 1.69 eV above the valence-band top and 0.97 eV below the conduction-band bottom.", "At a charge of −1, with one unpaired electron and 45% of the atoms' spin on one Ge, it has 1 Be at 2.19 Å, 1 Ge at 2.37 Å and 2 Ag at 2.48 Å, where S had 1 Be at 2.12 Å, 1 Ge at 2.23 Å and 2 Ag at 2.56 Å. At a charge of 0, it has 1 Be at 2.22 Å, 1 Ge at 2.41 Å and 2 Ag at 2.48 Å, where S had 1 Be at 2.12 Å, 1 Ge at 2.23 Å and 2 Ag at 2.56 Å. At a charge of +1, with one unpaired electron and 42% of the atoms' spin on one Ge, it has 1 Be at 2.36 Å, 1 Ge at 2.48 Å and 2 Ag at 2.57 to 2.68 Å, where S had 1 Be at 2.12 Å, 1 Ge at 2.23 Å and 2 Ag at 2.56 Å, and lies 0.3 Å off the site. At a charge of +2, it has 1 Be at 2.51 Å, 1 Ge at 2.52 Å and 2 Ag at 2.57 to 2.72 Å, where S had 1 Be at 2.12 Å, 1 Ge at 2.23 Å and 2 Ag at 2.56 Å, and lies 0.4 Å off the site.", "Where a closed shell's last filled and first empty orbitals lay close in energy and were at least partly localised, our DFT code relaxed it in r²SCAN both without spin and as a triplet. For the charge of +2, where they lay 0.51 eV apart, the triplet lies 0.76 eV higher than the closed shell once the spread carriers have moved with the band edges (0.26 eV higher before). For the charge of 0, where they lay 0.57 eV apart, the triplet was then relaxed in VASP too, and there it lies 0.04 eV higher than the closed shell. So the spin at 0 is unsure in r²SCAN. Our DFT code then ran HSE06 on both spins, each held at its own structure in r²SCAN. In HSE06 the triplet at +2 is 0.39 eV higher than the closed shell. At the closed shell's structure instead, the triplet lies 0.47 eV higher than the closed shell. In HSE06 the triplet at 0 is 0.05 eV higher than the closed shell. That is too near for HSE06 to settle the spin. No state with opposed spins and no net moment was sought.", "HSE06 often makes so wide a gap too narrow, by a few tenths of an eV or, in the widest, by over 2 eV, so levels may lie further from one edge or both than is given, and one just inside the true gap may be missed.", "With two or more holes, this defect may have a lower structure than the search found, since the atoms around it can then bond or move in more ways than were tried. So the values that this is likeliest to change aren't given, and the others are for the structures that were found."]}, "run_times": {"this_property": ["Our DFT code, r²SCAN single point (8 atoms, 4×4×4 k-mesh): 5 s on 4 vCPUs (AMD EPYC).", "Our DFT code, HSE06 single point with band energies (8 atoms, 4×4×4 k-mesh, bands at 2 k-points): 28 s on 16 vCPUs (AMD EPYC).", "Our DFT code, r²SCAN single point with band energies (8 atoms, 5×5×5 k-mesh, bands at 4 k-points): 7 s on 4 vCPUs (AMD EPYC).", "Our DFT code, r²SCAN DFPT Γ-point phonons, permittivity and Born charges with their ground state (8 atoms, 5×5×5 k-mesh, further k-points of its own for the field's response): 27 s on 16 vCPUs (AMD EPYC).", "pydefect, finite-size charge corrections, 38 runs: 2 to 4 s each on 4 vCPUs, summing to 82 s.", "Our DFT code, r²SCAN relaxation of a supercell's atoms, to compare its spins, 4 runs (48 atoms, 1 k-point): from 24 s (2 steps) to 8.1 min (spin-polarised, 5 steps) on 4 vCPUs, summing to 13 min.", "Our DFT code, HSE06 single point of a supercell, to compare its spins, 5 runs (48 atoms, 1 k-point): from 87 s to 3.5 min (spin-polarised) on 4 vCPUs (Intel Xeon), summing to 13 min.", "Its runs, timed or not, include those on the perfect crystal, and the semilocal search for the defect's structures."]}}